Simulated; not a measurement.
{"formula": "La3Pt7Ga4", "space_group": "C2/m", "property": "orbital make-up of the electronic states", "method": {"name": "r²SCAN, with Löwdin's projections of the states", "program": "our DFT code", "known_error": "In our tests on 61 crystals, our DFT code and VASP agreed within 0.05 eV on a centre and 1 point on a share nine times in ten, but another choice of orbitals often changes a share by 10 to 60% of itself, and typically moves a centre by 0.1 eV, or by 0.3 for an early metal's d and 0.7 for a metal's p."}, "notes": ["Our DFT code projects the states on free atoms' orbitals, made orthogonal by Löwdin's method, and our own script averages over energy, so counts and shares are approximate.", "A shell's centre is the mean energy of the middle 80% of its filled states, over all its element's atoms, and its marks are the means around their 10% and 90% points. Its count includes its share of the bonds, so a formally empty shell has one too.", "Energies are from the Fermi level, and states are counted down to −12 eV, or −17 for La 5d, Ga 4s and Ga 4p. A shell may have gaps between its marks, so its centre is a mean and needn't be a level. Weight in a distant band can pull a mark far out, and the centre too.", "Densities of states are of both spins, and are converged to about 5%, except beside narrow peaks and in dips. Those at the Fermi level are averaged over about 0.1 eV, so beside a steep edge they take in its tail.", "The rest of the states lies in shells that aren't named, such as most elements' outer s, or in no orbital, as between the atoms. Most metals' empty p shells aren't projected on, so their neighbours' counts and shares take in part of that weight.", "The d shell of La is wide enough to take in part of the neighbours' states, so its weight in the filled states and at the Fermi level can be too high.", "The f shell of La is empty in the free atom, so its count is mixed in from other states, and its weight in the filled states and at the Fermi level depends much on the projection.", "These states are calculated without spin–orbit coupling, which would split Pt 5d."], "structure": {"cell": {"a": 16.316, "b": 4.262, "c": 9.573, "beta": 125.78}, "sites": [["La", "2a", 0, 0, 0], ["La", "4i", 0.3284, 0, 0.318], ["Pt", "2c", 0, 0, 0.5], ["Pt", "4i", 0.1243, 0, 0.8607], ["Pt", "4i", 0.3098, 0, 0.6913], ["Pt", "4i", 0.4866, 0, 0.7156], ["Ga", "4i", 0.131, 0, 0.4028], ["Ga", "4i", 0.3204, 0, 0.9684]], "relaxed_in": "r²SCAN", "starting_structure": "a calculated one from the Alexandria database"}, "values": {"filled_shells": {"La 5d": {"electrons_per_atom": 2.1, "centre_eV": -3.33, "lower_mark_eV": -6.9, "upper_mark_eV": -0.6}, "La 4f": {"electrons_per_atom": 0.2, "centre_eV": -2.38, "lower_mark_eV": -4.8, "upper_mark_eV": -0.4}, "Pt 5d": {"electrons_per_atom": 9.0, "centre_eV": -3.4, "lower_mark_eV": -5.1, "upper_mark_eV": -1.7}, "Ga 4s": {"electrons_per_atom": 1.2, "centre_eV": -6.82, "lower_mark_eV": -8.6, "upper_mark_eV": -1.7}, "Ga 4p": {"electrons_per_atom": 2.1, "centre_eV": -3.49, "lower_mark_eV": -6.9, "upper_mark_eV": -0.6}}, "states_at_the_fermi_level_per_eV_per_atom": 0.38, "mean_states_per_eV_per_atom_in_ranges_from_the_fermi_level": {"−1.5 to 0 eV": 0.45, "−0.3 to 0 eV": 0.37, "0 to 0.3 eV": 0.45, "0 to 1.5 eV": 0.51}, "shares_at_the_fermi_level_percent": {"Ga 4p": 28, "Pt 5d": 27, "La 5d": 24, "La 4f": 4, "Ga 4s": 3, "the rest": 13}, "states_at_the_fermi_level_per_eV_per_atom_of_its_element": {"La 5d": 0.42, "La 4f": 0.072, "Pt 5d": 0.2, "Ga 4s": 0.045, "Ga 4p": 0.37}}, "ground_state": {"method": "r²SCAN", "program": "our DFT code", "energy_above_hull_meV_per_atom": 26, "magnetic_order": "none"}, "notes_on_the_results": {"notes": ["Within 1.5 eV of the Fermi level the density of states, per eV and atom and averaged over about 0.1 eV, is highest (0.72) at the lower end of that range. Within 1.5 eV of the Fermi level it is lowest (0.34) at −0.35 eV."]}, "run_times": {"this_property": ["Our DFT code, r²SCAN single point with density of states (14 atoms, 9×9×9 k-mesh, 17×17×17 k-mesh for the density of states): 4.4 min on 16 vCPUs (AMD EPYC)."]}}